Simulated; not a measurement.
{"formula": "Ba2ZnReO6", "space_group": "Fm-3m", "property": "orbital make-up of the electronic states", "method": {"name": "r²SCAN, with Löwdin's projections of the states", "program": "our DFT code", "known_error": "In our tests on 61 crystals, our DFT code and VASP agreed within 0.05 eV on a centre and 1 point on a share nine times in ten, but another choice of orbitals often changes a share by 10 to 60% of itself, and typically moves a centre by 0.1 eV, or by 0.3 for an early metal's d and 0.7 for a metal's p."}, "notes": ["Our DFT code projects the states on free atoms' orbitals, made orthogonal by Löwdin's method, and our own script averages over energy, so counts and shares are approximate.", "A shell's centre is the mean energy of the middle 80% of its filled states, over all its element's atoms, and its marks are the means around their 10% and 90% points. Its count includes its share of the bonds, so a formally empty shell has one too.", "What a shell has below the lowest energy that is counted, as in the 2s bands of N, O and F, is left out, so its count can be short.", "In our tests against measurement (in arXiv:1505.05245 and arXiv:2007.11150), r²SCAN put the d states of Zn and Cd 1.6 to 3.2 eV too high.", "Energies are from the valence-band top, and states are counted down to −12 eV, or −17 for Ba 5p and Zn 3d. A shell may have gaps between its marks, so its centre is a mean and needn't be a level. Weight in a distant band can pull a mark far out, and the centre too.", "The shares of the highest filled and the lowest empty state are means over any states that are degenerate with them. Those within 0.3 eV can differ, since a flatter band nearby can outweigh that state.", "The rest of the states lies in shells that aren't named, such as most elements' outer s, or in no orbital, as between the atoms. Most metals' empty p shells aren't projected on, so their neighbours' counts and shares take in part of that weight.", "The empty d shell of Ba is projected on for the shares, and not for the counts.", "The d shell of Ba is wide enough to take in part of the neighbours' states, so its weight in the filled states can be too high.", "These states are calculated without spin–orbit coupling, which would split Ba 5p and Re 5d.", "The remaining notes are on the crystal's structure and ground state.", "The magnetic orders were compared without spin–orbit coupling, which is strong on Re, and can change which is lowest.", "r²SCAN can choose the wrong magnetic order, or give one to a crystal that really has none."], "caution": "The crystal's structure or ground state is in some doubt; see the notes after the results.", "structure": {"cell": {"a": 8.102}, "sites": [["Ba", "8c", 0.25, 0.25, 0.25], ["Zn", "4a", 0, 0, 0], ["Re", "4b", 0.5, 0.5, 0.5], ["O", "24e", 0.2623, 0, 0]], "relaxed_in": "r²SCAN", "starting_structure": "a calculated one from the Materials Project"}, "values": {"filled_shells": {"Ba 5p": {"electrons_per_atom": 5.9, "centre_eV": -12.58, "lower_mark_eV": -12.9, "upper_mark_eV": -11.0}, "Zn 3d": {"electrons_per_atom": 9.9, "centre_eV": -6.69, "lower_mark_eV": -7.7, "upper_mark_eV": -4.6}, "Re 5d": {"electrons_per_atom": 4.0, "centre_eV": -6.1, "lower_mark_eV": -7.9, "upper_mark_eV": -1.2}, "O 2p": {"electrons_per_atom": 5.0, "centre_eV": -4.38, "lower_mark_eV": -7.3, "upper_mark_eV": -2.8}}, "shares_within_0.3_eV_of_the_valence_band_top_percent": {"Re 5d": 54, "O 2p": 36, "Ba 5d": 6, "the rest": 4}, "shares_within_0.3_eV_of_the_conduction_band_bottom_percent": {"Re 5d": 55, "O 2p": 37, "Ba 5d": 4, "the rest": 3}, "shares_of_the_highest_filled_state_percent": {"Re 5d": 52, "O 2p": 41, "Ba 5d": 5, "the rest": 3}, "shares_of_the_lowest_empty_state_percent": {"Re 5d": 57, "O 2p": 33, "Ba 5d": 3, "the rest": 6}, "other_spins_edge_below_the_valence_band_top_eV": 2.42, "other_spins_edge_above_the_conduction_band_bottom_eV": 0.21, "top_and_bottom_have_opposite_spins": false}, "ground_state": {"method": "r²SCAN", "program": "our DFT code", "energy_above_hull_meV_per_atom": 3, "magnetic_order": "ferromagnetic"}, "notes_on_the_results": {"notes": ["The highest energy at which Ba 5p holds most of the states is −12.24 eV, and the next band begins 3.60 eV above that.", "The remaining notes are on the crystal's structure and ground state.", "A distortion to a lower symmetry strains the crystal by up to 0.5% and shifts atoms by up to 0.01 Å, which is averaged out in the structure that is given.", "Without a U, the gap in r²SCAN of a compound with moments on an open d shell can be several times too narrow."]}, "run_times": {"this_property": ["Our DFT code, r²SCAN single point with density of states, 2 runs (10 atoms, 6×6×6 k-mesh, 12×12×12 k-mesh for the density of states, spin-polarised): 21 to 24 s each on 16 vCPUs (AMD EPYC).", "Of these, the runs added for the analysis of the shells (methods run: r²SCAN) used 5.6 vCPU-minutes.", "Of these, the runs added for the analysis of the band edges (methods run: r²SCAN) used 6.4 vCPU-minutes.", "A calculation may also rest on runs that weren't added for it."]}}